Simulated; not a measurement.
{"formula": "Ba2In2Sn2As", "space_group": "C2/m", "property": "Bader charges", "method": {"name": "r²SCAN, with Bader's analysis of the density", "program": "our DFT code", "known_error": "In our tests on over 100 crystals, our DFT code's and VASP's mean charges of an element differed by 0.01 e in the median, and by about 0.3 e at most, in perchlorates, where our DFT code's match a calculation with all the electrons."}, "notes": ["A Bader charge is not an oxidation state: in a salt it's usually smaller, and in an alloy it also counts how the atoms share the space.", "Our own script averages the atoms' charges, and gives any maximum of the density on a bond between two like atoms of a non-metal or metalloid to those atoms.", "Electrons between the atoms, as in an electride, count as an atom's unless the density has a maximum there.", "The values leave out spin–orbit coupling."], "structure": {"cell": {"a": 13.242, "b": 4.347, "c": 8.409, "beta": 107.59}, "sites": [["Ba", "4i", 0.4982, 0, 0.2747], ["In", "4i", 0.2128, 0, 0.1274], ["Sn", "4i", 0.2024, 0, 0.5754], ["As", "2a", 0, 0, 0]], "relaxed_in": "r²SCAN", "starting_structure": "a calculated one from the Alexandria database"}, "values": {"mean_charges_e": {"Ba": 1.25, "In": 0.13, "Sn": -0.67, "As": -1.42}, "mean_basin_volumes_Å3": {"Ba": 29.3, "In": 30.4, "Sn": 38.3, "As": 34.6}}, "ground_state": {"method": "r²SCAN", "program": "our DFT code", "energy_above_hull_meV_per_atom": 116, "magnetic_order": "none"}, "run_times": {"this_property": ["Our DFT code, r²SCAN single point with Bader charges (7 atoms, 480 k-points): 15 s on 16 vCPUs (Intel Xeon)."]}}